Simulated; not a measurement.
{"formula": "SrCa8As6", "space_group": "R-3", "property": "point defect", "of": {"defect": "interstitial Sr"}, "method": {"name": "r²SCAN+rVV10 supercell at one k-point, searched from several starting structures in PBEsol, corrected for its size, and set against HSE06's band edges", "program": "VASP 6.6.1, with our DFT code for the band edges and the permittivity, and pydefect 0.10.1 for the correction"}, "notes": ["Charges from +2 to 0 were calculated, in a supercell of 60 atoms whose images lie 12.0 Å apart. There, at one mean-value k-point, away from Γ, VASP relaxed nine defect structures with PBEsol, and then, with r²SCAN+rVV10, the best at each charge that the defect held. A relaxation stops, often at its first step in the second functional, once it is predicted to gain under 4 meV more in the first or 8 meV in the second, and that gain is counted. One that runs out of steps may have up to 50 meV left. The size correction (after Kumagai and Oba) uses a static permittivity of 12.7 to 16.7 by axis.", "Only its likeliest places were calculated, so a lower one may have been missed. Only the nearest neighbours are listed, so longer bonds may be left out.", "The remaining notes are on the crystal's structure and ground state.", "The gap in r²SCAN+rVV10 is typically 20 to 30% too narrow, by our tests."], "structure": {"cell": {"a": 8.282, "c": 21.805}, "sites": [["Sr", "3a", 0, 0, 0], ["Ca", "6c", 0, 0, 0.333], ["Ca", "18f", 0.0006, 0.335, 0.7816], ["As", "18f", 0.0008, 0.3375, 0.9224]], "relaxed_in": "r²SCAN+rVV10", "starting_structure": "a calculated one from the Alexandria database"}, "values": {"host_band_gap_eV": 2.05, "stable_charges": [2, 1, 0], "further_charges_may_be_stable": true, "transition_levels": [{"charges": "+2/+1", "above_valence_band_eV": 1.81, "below_conduction_band_eV": 0.24, "kind": "shallow donor"}, {"charges": "+1/0", "above_valence_band_eV": 1.99, "below_conduction_band_eV": 0.06, "kind": "shallow donor"}], "formation_energy_with_fermi_level_at_valence_band_top_eV": {"+2": -1.31, "+1": 0.49, "0": 2.48}, "formation_energy_with_fermi_level_in_mid_gap_eV": 0.73, "growth_for_these_energies": {"favours_the_defect": "most", "chemical_potentials_from_elements_at_0_K_eV": {"Sr": -0.55}, "in_equilibrium_with": ["the phases into which the crystal would decompose, in its place", "solid Ca₃As₂ from our own calculations", "solid SrCa₂As₂ (structure by analogy)", "solid Ca₅As₃ from the Materials Project"]}, "opposite_growth": {"chemical_potentials_from_elements_at_0_K_eV": {"Sr": -1.46}, "in_equilibrium_with": ["the phases into which the crystal would decompose, in its place", "solid Ca₃As₂ from our own calculations", "solid SrCa₂As₂ (structure by analogy)", "solid Ca₄As₃ from the Materials Project"], "adds_to_formation_energy_eV": 0.91}}, "ground_state": {"method": "r²SCAN+rVV10", "program": "our DFT code", "energy_above_hull_meV_per_atom": 20, "magnetic_order": "none"}, "notes_on_the_results": {"notes": ["Aligned by the mean electrostatic potential, HSE06's valence-band top lies 0.16 eV below r²SCAN+rVV10's, and its conduction-band bottom 0.19 eV above r²SCAN+rVV10's, whose gap is 1.69 eV with the supercell's settings. Unless it is said below, a deep level stays put while those edges move, so its depth changes by that edge's shift.", "The level (+2/+1) is shallow: no deeper state of its electron was found by a search that began in PBEsol, and a hydrogen-like model with a calculated band mass of 0.85 free-electron masses binds it by roughly 0.24 eV. The level (+1/0) is shallow: no deeper state of its electron was found by a search that began in PBEsol, and a hydrogen-like model with a calculated band mass of 0.85 free-electron masses binds it by roughly 0.059 eV.", "At a charge of +2, it has 6 As at 3.24 to 3.27 Å and 7 Ca at 3.66 to 3.87 Å, and one Ca atom has moved 3.6 Å away from it.", "These energies put the crystal 20 meV per atom above its competing phases of other formulas, which is within the functional's error, so it is taken as level with them, which narrows the chemical potentials' range or fixes them. From its element at 0 K, whatever else that would form, it costs 0.55 eV less.", "No run was made at a negative charge, since the search stops where PBEsol shows no level of the defect's own for more electrons, so such a state isn't ruled out. At a charge of +2, two of the structures began with this Sr exchanged with a nearby Ca. Low-lying results were relaxed at neighbouring charges too. The promising ones were relaxed with r²SCAN+rVV10 too, and were to count only where they lay over 0.05 eV below the best other structure. In VASP's runs with r²SCAN+rVV10, those led to a lower structure than the rest of the search did, by 0.48 eV at +2. At +2 this Sr has taken the place of one Ca, and lies 0.05 Å from that site. So the defect is there really Sr on Ca's site, with an interstitial Ca 3.66 Å away. At +2 that Ca has 6 As at 3.16 to 3.19 Å, 6 Ca at 3.24 Å and 2 Sr at 3.66 Å. No barrier between the forms was calculated, so a higher one may persist, with other levels. With a shallow or a trapped carrier, the defect keeps the form that it has at the charge which binds that carrier. The distortions that might trap a carrier at +2 were sought only on the Sr and the atoms nearest it, which needn't include the displaced Ca. Once this Sr has the site of one Ca, and that atom lies about 3.9 Å away or more, the two are taken as separate defects, and aren't counted here. Those may together cost less.", "Where this defect's charge is +2, an atom has left its site, or a carrier lies some way off, so the defect has no clear centre. The size correction's point charge is then put at whichever of several places, among the defect's parts, makes the correction largest. One point charge describes so extended a defect only roughly, so that energy and its levels are less sure.", "With the Fermi level less than 0.66 eV above the valence-band top its energy is below zero, so it would form until it had pushed the Fermi level back."], "on_the_method": {"known_error": "This sort of defect wasn't checked systematically, but donors' levels deeper than 0.1 eV were 0.4 eV from measured ones on average, and anion vacancies' 0.6 eV; formation energies were 0.5 eV off for Schottky and Frenkel pairs, nearly all in halides, and a like calculation of neutral oxygen vacancies was 0.8 eV off."}}, "run_times": {"this_property": ["Our DFT code, r²SCAN single point, 2 runs (15 atoms): 11 s (3×3×3 k-mesh) and 18 s (98 k-points) on 4 vCPUs (AMD EPYC).", "Our DFT code, r²SCAN single point with band energies, 2 runs (15 atoms, 3×3×3 k-mesh): 10 s (bands at 31 k-points) and 11 s (bands at 44 k-points) on 16 vCPUs (AMD EPYC).", "Our DFT code, r²SCAN single point with band energies (15 atoms, 3×3×3 k-mesh, bands at 7 k-points): 15 s on 4 vCPUs (AMD EPYC).", "Our DFT code, HSE06 single point with band energies (15 atoms, 3×3×3 k-mesh, bands at 4 k-points): 1.8 min on 16 vCPUs (AMD EPYC).", "Our DFT code, r²SCAN single point with band energies (15 atoms, 4×4×4 k-mesh, bands at 4 k-points): 9 s on 4 vCPUs (AMD EPYC).", "Our DFT code, r²SCAN DFPT Γ-point phonons, permittivity and Born charges with their ground state (15 atoms, 50 k-points, further k-points of its own for the field's response): 70 s on 16 vCPUs (Intel Xeon).", "pydefect, finite-size charge corrections, 9 runs: 2 to 3 s each on 4 vCPUs, summing to 21 s.", "Its runs, timed or not, include those on the perfect crystal, and any on an element, but not those behind its hull of competing phases."]}}